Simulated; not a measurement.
{"formula": "RuGa3", "space_group": "P4_2/mnm", "property": "point defect", "of": {"defect": "Ru vacancy"}, "method": {"name": "r²SCAN supercell at one k-point, searched from several starting structures in PBEsol, corrected for its size, and set against HSE06's band edges", "program": "VASP 6.6.1, with our DFT code for the band edges and the permittivity, and pydefect 0.10.1 for the correction", "known_error": "This sort of defect wasn't checked systematically, but donors' levels deeper than 0.1 eV were 0.4 eV from measured ones on average, and anion vacancies' 0.6 eV; formation energies were 0.5 eV off for Schottky and Frenkel pairs, nearly all in halides, and a like calculation of neutral oxygen vacancies was 0.8 eV off."}, "notes": ["Charges from +2 to −2 were calculated, in a supercell of 64 atoms whose images lie 11.3 Å apart. There, at one mean-value k-point, away from Γ, VASP relaxed 13 defect structures with PBEsol, and then, with r²SCAN, the best at each charge that the defect held. A relaxation stops, often at its first step in the second functional, once it is predicted to gain under 4 meV more in the first or 8 meV in the second, and that gain is counted. One that runs out of steps may have up to 50 meV left. The size correction (after Kumagai and Oba) uses a static permittivity of 31 to 40 by axis.", "The remaining notes are on the crystal's structure and ground state.", "In an intermetallic compound, boride, carbide or silicide of a transition metal, the gap in r²SCAN can be too wide as well as too narrow."], "caution": "Some of these results are doubtful; see the notes after them.", "values": {"host_band_gap_eV": 0.8, "stable_charges": [0, -2], "further_charges_may_be_stable": true, "transition_levels": [{"charges": "0/-2", "above_valence_band_eV": 0.42, "below_conduction_band_eV": 0.38}], "formation_energy_with_fermi_level_at_valence_band_top_eV": {"+2": 1.96, "+1": 1.89, "0": 1.88, "-2": 2.71}, "formation_energy_with_fermi_level_in_mid_gap_eV": 1.88, "growth_for_these_energies": {"favours_the_defect": "most", "chemical_potentials_from_elements_at_0_K_eV": {"Ru": -1.59}, "in_equilibrium_with": ["elemental Ga"]}, "opposite_growth": {"chemical_potentials_from_elements_at_0_K_eV": {"Ru": -0.77}, "in_equilibrium_with": ["solid RuGa₂ from the Materials Project"], "adds_to_formation_energy_eV": 0.82}}, "structure": {"cell": {"a": 6.461, "c": 6.727}, "sites": [["Ru", "4f", 0.1598, 0.1598, 0], ["Ga", "4c", 0, 0.5, 0], ["Ga", "8j", 0.3455, 0.3455, 0.2655]], "relaxed_in": "r²SCAN", "starting_structure": "a measured one from the Crystallography Open Database"}, "ground_state": {"method": "r²SCAN", "program": "our DFT code", "energy_above_hull_meV_per_atom": 0, "magnetic_order": "none"}, "notes_on_the_results": {"notes": ["Aligned by the mean electrostatic potential, HSE06's valence-band top lies 0.12 eV below r²SCAN's, and its conduction-band bottom 0.09 eV above r²SCAN's, whose gap is 0.59 eV with the supercell's settings. Unless it is said below, a deep level stays put while those edges move, so its depth changes by that edge's shift.", "The level (0/−2) is where those two charges cross, but the charge −1 may be stable between them, since its hole might trap itself in so polar a crystal, and no distortion that would trap it was calculated. The charge of 0 may not be stable at all, since the state at a charge of −1 may lie lower. No positive state was found to be stable in the gap (though the crossing (+1/0) lies only 0.02 eV inside the valence band).", "At a charge of 0, its 8 nearest Ga (at first 2.43 to 2.57 Å away) move about 0.1 Å inwards, and its nearest Ru (at first 2.92 Å away) moves about 0.05 Å inwards. At a charge of −2, its 8 nearest Ga (at first 2.43 to 2.57 Å away) move by up to 0.2 Å inwards, and its nearest Ru (at first 2.92 Å away) moves about 0.05 Å outwards.", "These further numbers aren't settled. A state at a charge of −1 isn't counted, since a carrier might trap itself more deeply. If it is counted, then by r²SCAN's own states, at +2, +1, 0, −1 and −2, the metastable (−1/−2) lies 0.39 eV above the valence-band top.", "At a charge of +2 and +1, where it isn't stable, the last carriers may be the band's own, which only so small a cell holds near the defect."]}, "run_times": {"this_property": ["Our DFT code, r²SCAN single point (16 atoms, 36 k-points): 17 s on 4 vCPUs (Intel Xeon).", "Our DFT code, HSE06 single point with band energies (16 atoms, 54 k-points, bands at 5 k-points): 3.5 min on 16 vCPUs (Intel Xeon).", "Our DFT code, r²SCAN single point with band energies (16 atoms, 5×5×5 k-mesh, bands at 4 k-points): 21 s on 4 vCPUs (Intel Xeon Platinum 8259CL).", "Our DFT code, r²SCAN DFPT Γ-point phonons, permittivity and Born charges with their ground state (16 atoms, 5×5×5 k-mesh, further k-points of its own for the field's response): 2.9 min on 16 vCPUs (AMD EPYC).", "pydefect, finite-size charge corrections, 14 runs: 1 to 3 s each on 4 vCPUs (AMD EPYC), summing to 27 s.", "Its runs, timed or not, include those on the perfect crystal, and any on an element, but not those behind its hull of competing phases."]}}